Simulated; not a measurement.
{"formula": "RbGaO2", "space_group": "Pbca", "property": "spin–orbit splittings at the band edges", "method": {"name": "r²SCAN with spin–orbit coupling", "program": "dft", "known_error": "In our tests on 11 semiconductors with no atom heavier than tellurium, r²SCAN's split-off energies were typically 5% under the measured ones (in Carrier and Wei, arXiv:cond-mat/0403409), while its gaps are usually too narrow, and its spin splittings have had only one test against measurement (Sakano et al., arXiv:1205.3005)."}, "notes": ["The bands, and so the gap, were made self-consistent with spin–orbit coupling, with no atom moved.", "The crystal has an inversion, which with time reversal keeps every level twofold, so no band's spins are split.", "Coordinates of k are in the reciprocal axes of the conventional cell.", "The remaining notes are on the crystal's structure and ground state.", "The gap in r²SCAN is typically 20 to 30% too narrow, by our tests."], "values": {"r²SCAN_gap_without_the_coupling_eV": 3.83, "r²SCAN_gap_with_the_coupling_eV": 3.83, "valence_top_at": "near k = (0.33, 0, 0)", "conduction_bottom_at": "Γ", "valence_spin_splitting_meV": 0, "valence_spin_splitting_coefficient_α_eV_Å": 0, "conduction_spin_splitting_meV": 0, "conduction_spin_splitting_coefficient_α_eV_Å": 0}, "structure": {"cell": {"a": 5.627, "b": 11.311, "c": 16.287}, "sites": [["Rb", "8c", 0.1969, 0.2387, 0.1859], ["Rb", "8c", 0.2451, 0.0152, 0.5631], ["Ga", "8c", 0.2128, 0.2398, 0.4368], ["Ga", "8c", 0.2427, 0.006, 0.8119], ["O", "8c", 0.0522, 0.5193, 0.2213], ["O", "8c", 0.084, 0.7112, 0.0187], ["O", "8c", 0.1748, 0.5972, 0.3965], ["O", "8c", 0.1882, 0.1578, 0.8492]], "relaxed_in": "r²SCAN", "starting_structure": "a calculated one from the Materials Cloud three-dimensional crystals database, as copied in the data set Massive Atomic Diversity"}, "ground_state": {"method": "r²SCAN", "program": "dft", "energy_above_hull_meV_per_atom": 0, "magnetic_order": "none"}, "notes_on_the_results": {"notes": ["Without the coupling, neither edge is a threefold level that lies clear of the other bands, so no split-off energy is given."]}, "run_times": {"this_property": ["r²SCAN+SOC single point with band energies (64 atoms, 8 k-points, with a search for the band edges over many further k-points): 2.1 min on 16 vCPUs (Intel Xeon)."]}}